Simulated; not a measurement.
{"formula": "WMo3", "space_group": "R-3m", "property": "phonon-limited electrical resistivity", "method": {"name": "Harmonic phonons and their coupling to the electrons by linear response in r²SCAN, without spin–orbit coupling, and then the Boltzmann equation, whose result our own script scales to the converged plasma energy", "program": "dft", "known_error": "In our tests it gave 0.35 to 1.6 times the measured resistivities of 37 compounds, and typically 0.85 times."}, "notes": ["W and Mo are ordered here on sites with like surroundings, over which a real sample may mix them at random. The resistivity is the ordered model's. Scattering by disorder is left out, and can far outweigh the phonons', so the disordered alloy's may be many times higher.", "The mesh of phonons stands for a supercell 11 Å wide. The electrons' smearing of 0.4 eV, with which the phonons were calculated, can hide a weak charge-density wave. For the sums over the Fermi surface, the phonons and their coupling were interpolated onto a much denser mesh.", "The resistivity that is given without an axis is the inverse of the conductivity's mean over directions, the mean free path is a mean too, and the plasma energy a root mean square.", "Spin–orbit coupling is left out, which may matter with W.", "In our tests on 20 superconductors, λ in r²SCAN was typically 1.5 times the value inferred from experiment."], "caution": "Some of these results are doubtful; see the notes after them.", "structure": {"cell": {"a": 8.925, "c": 2.734}, "sites": [["W", "3a", 0, 0, 0], ["Mo", "9e", 0.5, 0, 0]], "relaxed_in": "r²SCAN", "starting_structure": "a calculated one from the Alexandria database"}, "values": {"resistivity_300K_microohm_cm": 5.5, "resistivity_by_axis_300K_microohm_cm": {"a": 5.5, "c": 5.5}, "resistivity_rise_300K_percent_per_K": 0.38, "resistivity_77K_microohm_cm": 0.61, "resistivity_of_8nm_wire_along_best_of_three_axes_300K_microohm_cm": 11, "current_weighted_mean_free_path_300K_nm": 14, "drude_lifetime_300K_fs": 13, "electronic_thermal_conductivity_by_wiedemann_franz_300K_W_per_m_K": 130, "plasma_energy_eV": 8.2, "plasma_energy_by_axis_eV": {"a": 8.1, "c": 8.2}, "root_mean_square_fermi_speed_1e6_m_per_s": 0.9, "states_of_both_spins_at_fermi_level_per_eV_per_atom": 0.5, "electron_phonon_coupling_lambda": 0.37, "transport_electron_phonon_coupling": 0.35, "phonon_energy_below_which_half_of_the_transport_coupling_lies_meV": 23, "phonon_energy_below_which_half_of_the_resistivity_at_77K_lies_meV": 22}, "ground_state": {"method": "r²SCAN", "program": "dft", "energy_above_hull_meV_per_atom": 4, "magnetic_order": "none"}, "notes_on_the_results": {"notes": ["In μΩ cm, the resistivity is 1207 times the transport coupling, λ_tr, over the square of the plasma energy in eV, times 0.93 for how fully 300 K excites the phonons, and times 0.93 for the rest: the current favours the states that scatter least, and the bands change within kT of the Fermi level. The rise with temperature and the value at 77 K are by Ziman's formula, which at 77 K lay 10 to 80% above the full Boltzmann equation in our tests.", "The wire is a square one along c, the best of three directions at right angles, whose walls scatter every electron diffusely. Wires in other directions may differ: in our two tests on cubic metals, they gave up to 7% more in NiAl, and about twice as much in ReO₃.", "The mean free path isn't scaled to the converged plasma energy, and its convergence with the mesh for the Fermi surface wasn't checked. With an eighth of the points on the mesh for the Fermi surface, the resistivity comes out within 1%, and the wire's differs by under 1%. The full mesh's density of states is within 3% of the converged one. The phonons' own mesh wasn't refined. At q = (0, 1, 0.5) and q = (0.5, 0, 0.5) in the reciprocal axes of the cell that is given, where a distortion would double the primitive cell, the phonons are merely interpolated, so an instability there could be missed."]}, "run_times": {"this_property": ["r²SCAN single point (4 atoms, 160 k-points): 6 s on 4 vCPUs (Intel Xeon).", "r²SCAN relaxation (4 atoms, 686 k-points, 4 steps): 11 s on 4 vCPUs (Intel Xeon).", "r²SCAN relaxation (4 atoms, 3,456 k-points, 4 steps): 6 s on 16 vCPUs (AMD EPYC).", "r²SCAN DFPT electron–phonon coupling with its ground state, Boltzmann resistivity and Eliashberg equations (4 atoms, 540 k-points, 20-point q-mesh, 10,240-point fine k- and q-mesh): 15 min on 16 vCPUs (AMD EPYC).", "Together these used 4.1 vCPU-hours."]}}